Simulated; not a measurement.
{"reaction": "Zr(OMe)4(PH3) → Zr(OMe)4 + PH3", "what": "Loss of PH3 from tetramethoxo(phosphine)zirconium as a neutral molecule, in the gas", "ligands": {"OMe": "methoxo", "PH3": "phosphine"}, "about": "Each species is calculated as one uncharged molecule in vacuum, in its lowest form found, whatever its form in a real solid, liquid or vapour. Molecules are chosen to fill series, and some have never been made.", "series": ["Loss of PH3 from M(OMe)4(PH3) as a neutral molecule, in the gas", "Loss of L from Zr(OMe)4L as a neutral molecule, in the gas", "Loss of PH3 from Zr(PH3)Z4 as a neutral molecule, in the gas"], "method": {"program": "The DFT code, in Gaussian basis sets, with all electrons and scalar relativity (X2C).", "structures": "Shapes, conformers and spins were searched with the learned potential OrbMol-v2. The lowest few of each spin were then relaxed in PBE0-D3(BJ), which also gave the harmonic vibrations. That used x2c-TZVPPall on C and H, and the energies' basis on other atoms.", "energies": "Single points on those structures, each with a search for lower electronic states, in x2c-TZVPPall (quadruple zeta from K on) with added diffuse functions, and with no counterpoise correction. Open shells are unrestricted, and so is a singlet where that lowers it. Each species has the spin that is lowest in ωB97M-V, which is the main method. ωB97M(2) is a double hybrid.", "CCSD(T)": "On restricted Hartree–Fock orbitals, in x2c-TZVPPall, plus MP2's change on going to x2c-QZVPPall with added diffuse functions. Hf to Hg instead have cc-pwCVTZ-PP and cc-pwCVQZ-PP, with core potentials. The valence is correlated, with any shells just under it, and the rest is frozen. It isn't extrapolated to a complete basis.", "thermal_terms": "An ideal gas at 1 bar, of rigid rotors with PBE0-D3(BJ)'s unscaled harmonic vibrations. The entropy of modes under about 100 cm⁻¹ is damped by Grimme's formula. Only one conformer counts, so entropies and free energies of floppy molecules are rough. All the methods share these terms, and the spin–orbit shift.", "charges_and_bond_orders": "Intrinsic charges and spin populations come from the DFT code's own form of intrinsic atomic orbitals, and bond orders are Wiberg–Mayer indices in similar orbitals.", "spin_orbit_coupling": "Its shift is that of self-consistent two-component PBE0, in a triple-zeta basis with spin–orbit core potentials on heavy atoms. A light degenerate radical has its first-order lowering instead, and a free F, Cl or Br atom has its hydride's shift plus that lowering (an atom's from the DFT code's built-in PBE atom)."}, "check_against_measurements": "This reaction counts as unchecked, as the check had too few cases like it. On 25 measured binding enthalpies of neutral ligands (mostly CO on transition metals, and amines and ethers on group 13), ωB97M-V is off by a mean of 13 kJ/mol (12%), and misses the marks that were set beforehand.", "check_of_the_search": "Of 139 random reactions that were searched again, with 2.5 times the effort and other random starts, 0 of 263 species and 2 of 32 saddles came out over 4 kJ/mol lower. The largest fall in a barrier was 41 kJ/mol (13%). The reaction enthalpies moved by a mean of 0.1 kJ/mol (0.04%). That leaves out 1 whose repeat hadn't ended.", "products_less_reactants": {"enthalpy_at_298_K_kJ_per_mol": {"ωB97M-V": 11.7, "PBE0-D3(BJ)": 13.6, "r²SCAN-D4": 13.2, "ωB97M(2)": 11.2, "CCSD(T)": 11.0}, "agreement": "The 5 values agree on its sign. They span 3 kJ/mol, or 22% of ωB97M-V's.", "its_parts_kJ_per_mol": {"ωB97M-V electronic energy": 16.5, "spin–orbit shift": 0.0, "PBE0-D3(BJ) zero-point energy": -3.6, "heating to 298 K": -1.2}, "PBE0-D3(BJ)_entropy_at_298_K_J_per_mol_K": 108, "ωB97M-V_Gibbs_energy_at_1_bar_kJ_per_mol": {"298 K": -21, "500 K": -45, "700 K": -69}, "D3(BJ)_dispersion's_part_of_PBE0's_value_kJ_per_mol": 14.6}, "the_broken_bond_in_PBE0-D3(BJ)": {"ligand": "PH3", "distances_Å": {"Zr–P": 3.184}, "bond_order": 0.17, "relaxed_force_constant_N_per_m": 7, "ligand's_intrinsic_charge_e": 0.08, "ligand's_Bader_charge_e": 0.04, "electronic_energy_to_part_the_unrelaxed_fragments_kJ_per_mol": 29, "their_relaxation_afterwards_kJ_per_mol": {"the rest": -10, "the ligand": -1}}, "ceilings_on_the_rate": {"method": "A rough ceiling, as no path was searched: the equilibrium constant, times the rate at which the two products would rejoin if every collision of hard spheres 5 Å across did so, and at most kT/h. A barrier to rejoining, a change of spin or the need to line up makes the real rate lower, perhaps by powers of ten. It's the forward rate alone, in the high-pressure limit, so a small molecule at a reactor's pressure can be far slower, and a surface far faster. The rates aren't checked against measurements, and an error of 10 kJ/mol changes one 8-fold at 300 °C. The methods share their entropies, whose error can be tenfold too, and isn't in the spread.", "200 °C": "In every method it's at the cap that kT/h sets, 10^13.0 per s, so the energies don't limit it.", "300 °C": "In every method it's at the cap that kT/h sets, 10^13.1 per s, so the energies don't limit it.", "400 °C": "In every method it's at the cap that kT/h sets, 10^13.1 per s, so the energies don't limit it."}, "species": [{"species": "Zr(OMe)4(PH3)", "name": "tetramethoxo(phosphine)zirconium", "formula": "C4H15O4PZr", "spin": "singlet", "starts_relaxed": {"by the learned potential": 48, "by DFT, until clearly higher": 6}, "in_PBE0-D3(BJ)": {"bonds_to_the_centre": [{"ligand": "OMe", "count": 1, "distances_Å": {"Zr–O": 1.946}, "bond_order": 0.89, "relaxed_force_constant_N_per_m": 282, "ligand's_intrinsic_charge_e": -0.42}, {"ligand": "OMe", "count": 2, "distances_Å": {"Zr–O": 1.935}, "bond_order": 0.92, "relaxed_force_constant_N_per_m": 322, "ligand's_intrinsic_charge_e": -0.42}, {"ligand": "OMe", "count": 1, "distances_Å": {"Zr–O": 1.922}, "bond_order": 0.96, "relaxed_force_constant_N_per_m": 377, "ligand's_intrinsic_charge_e": -0.38}, {"ligand": "PH3", "count": 1, "distances_Å": {"Zr–P": 3.184}, "bond_order": 0.17, "relaxed_force_constant_N_per_m": 7, "ligand's_intrinsic_charge_e": 0.08}], "angles_degrees": {"O–Zr–O": [105, 113, 115], "O–Zr–P": [68, 79, 173]}, "centre's_charge_e": {"intrinsic": 1.56, "Bader": 2.64}, "dipole_moment_D": 1.58, "highest_filled_level_eV": -7.28, "orbital_gap_eV": 6.88, "zero_point_energy_kJ_per_mol": 499.7, "entropy_at_298_K_J_per_mol_K": 626, "strongest_harmonic_infrared_bands_[cm⁻¹,km/mol]": [[510, 321], [1209, 1234], [1216, 747], [2989, 416], [3060, 249]], "atoms_Å": "Zr 0.000 0.000 0.000; C 0.848 -1.170 -2.971; O 0.696 -0.658 -1.694; H 1.429 -2.100 -2.951; H 1.374 -0.458 -3.617; H -0.123 -1.389 -3.429; C 1.080 -1.855 2.499; O 0.453 -1.141 1.496; H 2.145 -1.599 2.563; H 0.626 -1.642 3.473; H 1.003 -2.933 2.319; C -3.291 -0.192 -0.168; O -1.910 -0.139 -0.170; H -3.667 -0.588 -1.118; H -3.721 0.806 -0.024; H -3.657 -0.839 0.638; C 0.899 3.129 0.505; O 0.341 1.884 0.284; H 1.983 3.055 0.666; H 0.731 3.792 -0.351; H 0.461 3.602 1.390; P 3.181 0.074 -0.104; H 4.347 0.409 0.632; H 3.592 0.736 -1.285; H 3.655 -1.197 -0.505"}}, {"species": "Zr(OMe)4", "name": "tetramethoxozirconium", "formula": "C4H12O4Zr", "spin": "singlet", "starts_relaxed": {"by the learned potential": 32, "by DFT, until clearly higher": 1}, "in_PBE0-D3(BJ)": {"bonds_to_the_centre": [{"ligand": "OMe", "count": 4, "distances_Å": {"Zr–O": 1.925}, "bond_order": 0.95, "relaxed_force_constant_N_per_m": 377, "ligand's_intrinsic_charge_e": -0.4}], "angles_degrees": {"O–Zr–O": [109, 110]}, "centre's_charge_e": {"intrinsic": 1.61, "Bader": 2.65}, "dipole_moment_D": 0.03, "highest_filled_level_eV": -7.53, "orbital_gap_eV": 7.26, "zero_point_energy_kJ_per_mol": 433.3, "entropy_at_298_K_J_per_mol_K": 524, "strongest_harmonic_infrared_bands_[cm⁻¹,km/mol]": [[217, 103], [521, 440], [1214, 2109], [3001, 506], [3067, 322]], "atoms_Å": "Zr 0.000 0.000 0.000; C -1.742 -0.353 2.793; O -1.010 -0.211 1.626; H -2.672 -0.900 2.606; H -1.169 -0.903 3.548; H -2.002 0.626 3.211; C -1.536 -1.560 -2.483; O -0.898 -0.911 -1.440; H -0.898 -2.345 -2.902; H -2.468 -2.024 -2.142; H -1.782 -0.857 -3.287; C 3.031 -1.268 0.408; O 1.761 -0.743 0.234; H 3.212 -2.089 -0.294; H 3.156 -1.656 1.424; H 3.796 -0.502 0.240; C 0.242 3.221 -0.722; O 0.145 1.873 -0.421; H 1.284 3.504 -0.905; H -0.339 3.462 -1.619; H -0.137 3.833 0.103"}}, {"species": "PH3", "name": "phosphine", "formula": "H3P", "smiles": "P", "spin": "singlet"}], "run_times": ["search over shapes, conformers and spins, with the learned potential OrbMol-v2, 3 runs (4 to 25 atoms): 8 to 346 s each on 4 vCPUs (AMD EPYC).", "PBE0-D3(BJ) relaxations and vibrations, in the DFT code (25 atoms): 804 s on 16 vCPUs (AMD EPYC).", "single points in four functionals, with PBE0's charges and bond orders, in the DFT code (25 atoms): 149 s on 16 vCPUs (AMD EPYC).", "PBE0-D3(BJ) relaxations and vibrations, in the DFT code (21 atoms): 233 s on 8 vCPUs (AMD EPYC).", "single points in four functionals, with PBE0's charges and bond orders, in the DFT code (21 atoms): 159 s on 8 vCPUs (AMD EPYC).", "PBE0-D3(BJ) relaxations and vibrations, in the DFT code (4 atoms): 8 s on 4 vCPUs (AMD EPYC).", "single points in four functionals, with PBE0's charges and bond orders, in the DFT code (4 atoms): 8 s on 4 vCPUs (AMD EPYC).", "PBE0 single points without and with spin–orbit coupling, in the DFT code, 2 runs (21 to 25 atoms): 18 to 27 s each on 8 vCPUs (AMD EPYC).", "CCSD(T) in a triple-zeta basis, and MP2 in a quadruple-zeta one, in the DFT code (25 atoms): 36 s on one H200.", "CCSD(T) in a triple-zeta basis, and MP2 in a quadruple-zeta one, in the DFT code (21 atoms): 537 s on 32 vCPUs (AMD EPYC).", "PBE0 single points without and with spin–orbit coupling, in the DFT code (4 atoms): 3 s on 4 vCPUs (AMD EPYC).", "CCSD(T) in a triple-zeta basis, and MP2 in a quadruple-zeta one, in the DFT code (4 atoms): 4 s on 4 vCPUs (AMD EPYC).", "PBE0-D3(BJ) single points of the two unrelaxed fragments, in the DFT code (21 atoms): 22 s on 8 vCPUs (AMD EPYC)."]}